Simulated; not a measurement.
{"formula": "Li2MgIn", "space_group": "Fm-3m", "property": "phonon-limited electrical resistivity", "method": {"name": "Harmonic phonons and their coupling to the electrons by linear response in r²SCAN, without spin–orbit coupling, and then the Boltzmann equation, whose result our own script scales to the converged plasma energy", "program": "dft", "known_error": "In our tests it gave 0.35 to 1.6 times the measured resistivities of 37 compounds, and typically 0.85 times."}, "notes": ["The mesh of phonons stands for a supercell 14 Å wide. The electrons' smearing of 0.4 eV, with which the phonons were calculated, can hide a weak charge-density wave. For the sums over the Fermi surface, the phonons and their coupling were interpolated onto a much denser mesh.", "The wire is a square one along an edge of the cubic cell, whose walls scatter every electron diffusely. Wires in other directions may differ: in our two tests on cubic metals, they gave up to 7% more in NiAl, and about twice as much in ReO₃.", "In our tests on 20 superconductors, λ in r²SCAN was typically 1.5 times the value inferred from experiment.", "The remaining notes are on the crystal's structure and ground state.", "A real form can lie above another if it is made at high pressure or temperature. DFT can also misrank two forms, as r²SCAN puts rutile above anatase, and hcp Co above bcc."], "caution": "Some of these results are doubtful; see the notes after them.", "values": {"resistivity_300K_microohm_cm": 8.9, "resistivity_rise_300K_percent_per_K": 0.38, "resistivity_77K_microohm_cm": 1.4, "resistivity_of_8nm_wire_along_best_of_three_axes_300K_microohm_cm": 20, "current_weighted_mean_free_path_300K_nm": 14, "drude_lifetime_300K_fs": 12, "electronic_thermal_conductivity_by_wiedemann_franz_300K_W_per_m_K": 82, "plasma_energy_eV": 6.7, "root_mean_square_fermi_speed_1e6_m_per_s": 1.06, "states_of_both_spins_at_fermi_level_per_eV_per_atom": 0.29, "electron_phonon_coupling_lambda": 0.38, "transport_electron_phonon_coupling": 0.36, "phonon_energy_below_which_half_of_the_transport_coupling_lies_meV": 12, "phonon_energy_below_which_half_of_the_resistivity_at_77K_lies_meV": 9.5}, "structure": {"cell": {"a": 6.675}, "sites": [["Li", "8c", 0.25, 0.25, 0.25], ["Mg", "4a", 0, 0, 0], ["In", "4b", 0.5, 0.5, 0.5]], "relaxed_in": "r²SCAN", "starting_structure": "a calculated one from the Materials Project"}, "ground_state": {"method": "r²SCAN", "program": "dft", "energy_above_hull_meV_per_atom": 23, "magnetic_order": "none"}, "notes_on_the_results": {"notes": ["In μΩ cm, the resistivity is 1207 times the transport coupling, λ_tr, over the square of the plasma energy in eV, times 0.93 for how fully 300 K excites the phonons, and times 0.99 for the rest: the current favours the states that scatter least, and the bands change within kT of the Fermi level. The rise with temperature and the value at 77 K are by Ziman's formula, which at 77 K lay 10 to 80% above the full Boltzmann equation in our tests.", "The mean free path isn't scaled to the converged plasma energy, and its convergence with the mesh for the Fermi surface wasn't checked. With an eighth of the points on the mesh for the Fermi surface, the resistivity comes out within 1%, and the wire's differs by under 1%. The full mesh's density of states is within 3% of the converged one. The phonons' own mesh wasn't refined. The phonons were calculated directly at none of the wavevectors that would double the primitive cell, so an instability there could be missed.", "The remaining notes are on the crystal's structure and ground state.", "The crystal lies 23 meV per atom above another structure of this formula, one built by analogy with a form of Li₂MgSi, in space group P-43m."]}, "run_times": {"this_property": ["r²SCAN single point (4 atoms, 5×5×5 k-mesh): 5 s on 4 vCPUs (Intel Xeon).", "r²SCAN relaxation, 2 runs (4 atoms, 2 steps): 7 s (8×8×8 k-mesh) and 13 s (14×14×14 k-mesh) on 4 vCPUs (Intel Xeon).", "r²SCAN DFPT electron–phonon coupling with its ground state, Boltzmann resistivity and Eliashberg equations (4 atoms, 9×9×9 k-mesh, 3×3×3 q-mesh, 26×26×26 fine k- and q-mesh): 6.6 min on 16 vCPUs (Intel Xeon).", "Together these used 1.8 vCPU-hours."]}}